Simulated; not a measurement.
{"formula": "Ca15NiIr4O24", "space_group": "P2", "property": "Bader charges", "method": {"name": "r²SCAN+U (U = 2.4 eV on Ni), with Bader's analysis of the density", "program": "our DFT code", "known_error": "In our tests on over 100 crystals, our DFT code's and VASP's mean charges of an element differed by 0.01 e in the median, and by about 0.3 e at most, in perchlorates, where our DFT code's match a calculation with all the electrons."}, "notes": ["Sites are numbered by element in the order of the structure's list, and are given only where an element's atoms differ by 0.05 e or more.", "A Bader charge is not an oxidation state: in a salt it's usually smaller, and in an alloy it also counts how the atoms share the space.", "Our own script averages the atoms' charges, and gives any maximum of the density on a bond between two like atoms of a non-metal or metalloid to those atoms.", "Electrons between the atoms, as in an electride, count as an atom's unless the density has a maximum there.", "The values leave out spin–orbit coupling.", "The remaining notes are on the crystal's structure and ground state.", "The ground state's band edges weren't searched for again with spin–orbit coupling, so its gap with that may be too wide. The ground state's two gaps alone don't show whether spin–orbit coupling has inverted the bands.", "The magnetic orders were compared without spin–orbit coupling, which is strong on Ir, and can change which is lowest.", "r²SCAN+U can choose the wrong magnetic order, or give one to a crystal that really has none."], "caution": "The crystal's structure or ground state is in some doubt; see the notes after the results.", "values": {"mean_charges_e": {"Ca": 1.56, "Ni": 1.22, "Ir": 1.59, "O": -1.29}, "charges_of_unlike_sites_e": {"Ca1": 1.48, "Ca2": 1.58, "Ca3": 1.48, "Ca4": 1.59, "Ca5": 1.58, "Ca6": 1.49, "Ca7": 1.58, "Ca8": 1.58, "Ca9": 1.58, "Ca10": 1.58, "Ca11": 1.59, "O1": -1.32, "O2": -1.31, "O3": -1.29, "O4": -1.29, "O5": -1.3, "O6": -1.27, "O7": -1.29, "O8": -1.3, "O9": -1.3, "O10": -1.25, "O11": -1.27, "O12": -1.32}, "mean_basin_volumes_Å3": {"Ca": 11.6, "Ni": 10.6, "Ir": 11.5, "O": 13.4}}, "structure": {"cell": {"a": 6.566, "b": 9.219, "c": 9.131, "beta": 91.58}, "sites": [["Ca", "1a", 0, 0, 0], ["Ca", "1a", 0, 0.3639, 0], ["Ca", "1b", 0, 0.5007, 0.5], ["Ca", "1b", 0, 0.8697, 0.5], ["Ca", "1c", 0.5, 0.1404, 0], ["Ca", "1c", 0.5, 0.5065, 0], ["Ca", "1d", 0.5, 0.6491, 0.5], ["Ca", "2e", 0.1367, 0.6835, 0.1814], ["Ca", "2e", 0.1442, 0.1811, 0.6783], ["Ca", "2e", 0.3618, 0.8247, 0.8124], ["Ca", "2e", 0.3661, 0.3218, 0.3223], ["Ni", "1d", 0.5, 0.0065, 0.5], ["Ir", "2e", 0.25, 0.5035, 0.7498], ["Ir", "2e", 0.2516, 0.0048, 0.2524], ["O", "2e", 0.0478, 0.9396, 0.76], ["O", "2e", 0.0465, 0.4349, 0.2587], ["O", "2e", 0.1749, 0.6787, 0.6301], ["O", "2e", 0.1845, 0.1778, 0.1272], ["O", "2e", 0.1918, 0.6128, 0.9346], ["O", "2e", 0.2072, 0.1145, 0.4372], ["O", "2e", 0.3069, 0.3942, 0.5656], ["O", "2e", 0.3083, 0.8915, 0.0684], ["O", "2e", 0.3262, 0.3255, 0.8683], ["O", "2e", 0.3266, 0.8405, 0.3832], ["O", "2e", 0.4519, 0.0629, 0.7208], ["O", "2e", 0.4534, 0.5754, 0.2421]], "relaxed_in": "r²SCAN+U (U = 2.4 eV on Ni)", "starting_structure": "a calculated one from the Materials Project"}, "ground_state": {"method": "r²SCAN+U", "program": "our DFT code", "energy_above_hull_meV_per_atom": 41, "magnetic_order": "ferrimagnetic", "kind_of_order_is_decided_in_this_method": false}, "notes_on_the_results": {"notes": ["The remaining notes are on the crystal's structure and ground state.", "The magnetic order is undecided, since the lowest states are too close to rank with confidence.", "The crystal comes out as a metal with its U, which suits insulators: a U favours moments, and an order of charges or orbitals that would open a gap can be missed."]}, "run_times": {"this_property": ["Our DFT code, r²SCAN+U single point with Bader charges (44 atoms, 160 k-points, spin-polarised): 8.8 min on 16 vCPUs (AMD EPYC)."]}}